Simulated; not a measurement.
{"formula": "CaCoZn2Ga", "space_group": "P4/mmm", "property": "electric field gradients and quadrupole couplings", "method": {"name": "r²SCAN", "program": "dft", "known_error": "In our tests on 74 crystals, none a known magnet or with a U, 83 quadrupole couplings lay typically 10% from the measured ones, but small ones can be far off, and in four salts with nearly degenerate d orbitals Fe's Mössbauer splittings were mostly 1.6 to 3 times too large."}, "notes": ["The gradients are for atoms at rest. Vzz is the tensor's principal value of largest size. A coupling is the size of eQVzz/h, for the isotope's tabulated quadrupole moment Q (Stone, IAEA, INDC(NDS)-0833, 2021).", "The gradients are those of the magnetic state, whose order, uneven filling of the orbitals or slight distortion can give a site a gradient or an asymmetry that the structure's symmetry forbids. Where it makes a site's atoms differ, the largest is given. An NQR line leaves out the hyperfine field of that order, which would split it.", "The remaining notes are on the crystal's structure and ground state.", "r²SCAN puts the magnetic metals Cr, Fe and Co too low in energy beside many of their compounds, so one that has been made can seem unstable, most of all where that element is among its competing phases.", "r²SCAN can give a metal moments that are too large, or that the real one lacks, and can choose the wrong order."], "caution": "Some of these results are doubtful; see the notes after them.", "structure": {"cell": {"a": 4.581, "c": 4.468}, "sites": [["Ca", "1a", 0, 0, 0], ["Co", "1d", 0.5, 0.5, 0.5], ["Zn", "2e", 0, 0.5, 0.5], ["Ga", "1c", 0.5, 0.5, 0]], "relaxed_in": "r²SCAN", "starting_structure": "a calculated one from the Alexandria database"}, "values": {"sites": {"Ca": {"Vzz_1e21_V_per_m2": -0.13, "asymmetry": 0.0, "isotope": "43Ca", "quadrupole_coupling_size_MHz": 0.128, "highest_NQR_line_MHz": 0.027}, "Co": {"Vzz_1e21_V_per_m2": 0.37, "asymmetry": 0.0, "isotope": "59Co", "quadrupole_coupling_size_MHz": 3.77, "highest_NQR_line_MHz": 0.808}, "Zn": {"Vzz_1e21_V_per_m2": -11.4, "asymmetry": 0.11, "isotope": "67Zn", "quadrupole_coupling_size_MHz": 33.8, "highest_NQR_line_MHz": 10.1}, "Ga": {"Vzz_1e21_V_per_m2": -17.2, "asymmetry": 0.0, "Vzz_axis": "along c (towards a neighbouring Co)", "isotope": "69Ga", "quadrupole_coupling_size_MHz": 71.3, "highest_NQR_line_MHz": 35.7}}}, "ground_state": {"method": "r²SCAN", "program": "dft", "energy_above_hull_meV_per_atom": 149, "magnetic_order": "antiferromagnetic"}, "notes_on_the_results": {"notes": ["By Löwdin's projections, Ga's p orbital along the axis of Vzz holds 1.06 electrons, and the two across it 0.90 each on average. These counts move charge from anions to cations, so they compare only between sites with like neighbours, and to about 0.03 electron. In our tests an imbalance of under 0.2 electron followed the gradient poorly.", "At Ca, Co and Zn, a coarser mesh of k-points may change the gradient by up to a quarter, or by 0.04 × 10²¹ V/m² where it is small."]}, "run_times": {"this_property": ["r²SCAN single point with electric field gradients, 2 runs (10 atoms, spin-polarised): 30 s (13×13×13 k-mesh) and 46 s (10×10×10 k-mesh) on 16 vCPUs.", "r²SCAN single point (10 atoms, 8×8×8 k-mesh, spin-polarised): 12 s on 16 vCPUs (AMD EPYC).", "Together these used 23 vCPU-minutes."]}}